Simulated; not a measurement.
{"formula": "KTlAgBr6", "space_group": "C2", "property": "magnetic ground state among collinear orders", "method": {"name": "r²SCAN+rVV10", "program": "dft", "known_error": "On insulators without a U in our tests, it told rightly whether a magnet has a net moment or is an antiferromagnet in 124 of 135, missed measured ordered moments by 0.4 μB on average, and gave an order to 9 of 22 that really have none. Its competing phases and elements may have used any of our builds. Put on one zero, their energies agreed within 0.13 meV per atom in nine of ten, but about one magnetic run in fifty ended in another state."}, "notes": ["The moments are spins alone, and a site's is that within a sphere whose radius is about 0.4 of its atom's shortest bond.", "A label such as Br1 counts that element's sites, in the structure's order.", "The values with spin–orbit coupling rest on a further run, with no atom moved and the spins started along c. All the others leave it out.", "Without a U, the gap in r²SCAN+rVV10 of a compound with moments on an open d shell can be several times too narrow."], "caution": "Some of these results are doubtful; see the notes after them.", "values": {"magnetic_order": "antiferromagnetic", "kind_of_order_is_decided_in_this_method": true, "net_moment_μB_per_formula_unit": 0.0, "site_moments_μB": {"Ag": [0.31, -0.31], "Br1": [0.12, -0.12], "Br3": [0.12, -0.12]}, "with_spin_orbit": {"sizes_of_spin_moments_μB": {"Ag": 0.31}}, "without_it_on_the_same_k_points": {"sizes_of_spin_moments_μB": {"Ag": 0.31}}, "list_of_orders": [{"order": "the ground state's order (spins opposed in 2/3 of the Ag–Ag pairs at 6.91 Å)", "energy_meV_per_magnetic_atom": -3.2}, {"order": "spins opposed in 1/3 of the Ag–Ag pairs at 6.91 Å", "energy_meV_per_magnetic_atom": -2.5}, {"order": "spins opposed in all of the Ag–Ag pairs at 6.91 Å", "energy_meV_per_magnetic_atom": -1.8}, {"order": "parallel spins", "energy_meV_per_magnetic_atom": 0}]}, "structure": {"cell": {"a": 7.529, "b": 11.587, "c": 6.908, "beta": 96.37}, "sites": [["K", "2a", 0, 0, 0], ["Tl", "2b", 0, 0.6653, 0.5], ["Ag", "2b", 0, 0.3158, 0.5], ["Br", "4c", 0.12, 0.4788, 0.7394], ["Br", "4c", 0.1861, 0.8022, 0.7555], ["Br", "4c", 0.1914, 0.1621, 0.7053]], "relaxed_in": "r²SCAN+rVV10", "starting_structure": "a calculated one from the Alexandria database"}, "ground_state": {"method": "r²SCAN+rVV10", "program": "dft", "energy_above_hull_meV_per_atom": 45}, "notes_on_the_results": {"notes": ["By their coarse meshes of k-points, the list's energies can be several meV off.", "Spins are opposed in 2/3 of the Ag–Ag pairs at 6.91 Å and in none at 7.53 Å. The spins form alternating (010) layers, 5.8 Å apart. With its spins parallel, the net moment is 1.00 μB per formula unit, which counts the spin outside the spheres too.", "This is the lowest state found from seven collinear starts. The list's distances and energies, per Ag, are from rougher runs with fewer k-points, on the structure relaxed from parallel spins. With the full k-points, and relaxed only where that promised a gain, this state lies 3.2 meV per Ag below parallel spins. Relaxing this order promised next to no gain, so its structure is the one to which the parallel start relaxed. The list leaves out the state without moments, which lies at +97."]}}